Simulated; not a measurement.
{"formula": "LaTeO4F", "space_group": "C2/m", "property": "effective masses", "method": {"name": "r²SCAN without spin–orbit coupling or phonons, as the bare bands' conductivity masses, averaged over each edge's carriers at 300 K", "program": "The DFT code and BoltzTraP2 26.3.1", "known_error": "We have no test on bands as narrow as its holes', whose masses depend strongly on the functional, and whose real carriers often hop as small polarons, while in our tests the electrons' masses of 12 semiconductors were 8% off HSE06's."}, "notes": ["A carrier's mass is the harmonic mean over directions.", "The distance to the next band is the least at one k-point, among the states within 0.1 eV of the edge.", "The remaining notes are on the crystal's structure and ground state.", "The gap in r²SCAN is typically 20 to 30% too narrow, by our tests."], "values": {"electron_mass_mₑ": 1.0, "electron_masses_by_direction_mₑ": {"along b": 0.83, "at 5° from the normal to the ab plane": 0.99, "at 5° from a": 1.5}, "electron_density_of_states_mass_mₑ": 1.0, "effective_density_of_conduction_states_at_300_K_per_cm3": 2.5e+19, "conduction_bottom_at": "Γ", "distance_to_the_next_conduction_band_eV": 0.56, "hole_mass_mₑ": 8.1, "hole_masses_by_direction_mₑ": {"at 8° from the normal to the ab plane": 4.0, "at 8° from a": 11, "along b": 42}, "hole_density_of_states_mass_mₑ": 10, "effective_density_of_valence_states_at_300_K_per_cm3": 8.3e+20, "valence_top_at": "Γ", "distance_to_the_next_valence_band_eV": 0.03}, "structure": {"cell": {"a": 9.776, "b": 7.667, "c": 7.226, "beta": 105.98}, "sites": [["La", "4i", 0.2051, 0, 0.1199], ["Te", "4i", 0.3488, 0, 0.7151], ["O", "4i", 0.2364, 0, 0.4717], ["O", "4i", 0.4635, 0, 0.2659], ["O", "8j", 0.1945, 0.3205, 0.1439], ["F", "4i", 0.0234, 0, 0.8318]], "relaxed_in": "r²SCAN", "starting_structure": "a calculated one from the Alexandria database"}, "ground_state": {"method": "r²SCAN", "program": "dft", "energy_above_hull_meV_per_atom": 114, "magnetic_order": "none"}, "run_times": {"this_property": ["r²SCAN single point with band energies, 5 runs (14 atoms, 45 k-points): from 8 s (bands at 70 k-points) to 19 s (bands at 320 k-points) on 16 vCPUs (AMD EPYC), summing to 64 s.", "BoltzTraP2, band interpolation and Boltzmann transport (14 atoms, 7 bands, 422 irreducible k-points): 10 s on 4 vCPUs (AMD EPYC).", "Together these used 18 vCPU-minutes."]}}